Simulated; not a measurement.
{"formula": "BaNi2", "space_group": "P2_1/m", "property": "electric field gradients and quadrupole couplings", "method": {"name": "r²SCAN+rVV10", "program": "our DFT code", "known_error": "In our tests on 74 crystals, none a known magnet or with a U, 83 quadrupole couplings lay typically 10% from the measured ones, but small ones can be far off, and in four salts with nearly degenerate d orbitals Fe's Mössbauer splittings were mostly 1.6 to 3 times too large."}, "notes": ["The gradients are for atoms at rest. Vzz is the tensor's principal value of largest size. A coupling is the size of eQVzz/h, for the isotope's tabulated quadrupole moment Q (Stone, IAEA, INDC(NDS)-0833, 2021). A site's number counts its element's sites in the structure's order.", "The gradients are those of the magnetic state, whose order, uneven filling of the orbitals or slight distortion can give a site a gradient or an asymmetry that the structure's symmetry forbids. Where it makes a site's atoms differ, the largest is given. An NQR line leaves out the hyperfine field of that order, which would split it.", "The remaining notes are on the crystal's structure and ground state.", "r²SCAN+rVV10 can give a metal moments that are too large, or that the real one lacks, and can choose the wrong order."], "caution": "Some of these results are doubtful; see the notes after them.", "structure": {"cell": {"a": 4.57, "b": 4.069, "c": 8.897, "beta": 90.74}, "sites": [["Ba", "2e", 0.2399, 0.25, 0.2727], ["Ni", "2e", 0.1227, 0.25, 0.9537], ["Ni", "2e", 0.6277, 0.25, -0.0004]], "relaxed_in": "r²SCAN+rVV10", "starting_structure": "a calculated one from the Alexandria database"}, "values": {"sites": {"Ba": {"Vzz_1e21_V_per_m2": -6.82, "asymmetry": 0.8, "Vzz_axis": "towards a neighbouring Ni", "isotope": "137Ba", "quadrupole_coupling_size_MHz": 38.9, "highest_NQR_line_MHz": 21.4}, "Ni1": {"Vzz_1e21_V_per_m2": 1.4, "asymmetry": 0.09, "isotope": "61Ni", "quadrupole_coupling_size_MHz": 5.49, "highest_NQR_line_MHz": 2.75}, "Ni2": {"Vzz_1e21_V_per_m2": 0.88, "asymmetry": 0.69, "isotope": "61Ni", "quadrupole_coupling_size_MHz": 3.44, "highest_NQR_line_MHz": 1.85}}}, "ground_state": {"method": "r²SCAN+rVV10", "program": "our DFT code", "energy_above_hull_meV_per_atom": 86, "magnetic_order": "ferromagnetic"}, "notes_on_the_results": {"notes": ["The gradient at Ni1 and Ni2 is less sure than the known error says. In our repeats of gradients over 0.3 × 10²¹ V/m² that passed our other checks, our DFT code's and VASP's sizes differed by over a quarter at 17 of 48 sites of Ni and 12 of 44 of Ir, against 4% of all others.", "At Ni1 and Ni2, a coarser mesh of k-points may change the gradient by up to a quarter, or by 0.04 × 10²¹ V/m² where it is small.", "The remaining notes are on the crystal's structure and ground state.", "Learned potentials relaxed some other structures of this formula and put them higher, and DFT didn't calculate them, so one may still be lower."]}, "run_times": {"this_property": ["Our DFT code, r²SCAN+rVV10 single point with electric field gradients, 2 runs (6 atoms, spin-polarised): 76 s (1,100 k-points) and 2.8 min (2,340 k-points) on 16 vCPUs (AMD EPYC)."]}}